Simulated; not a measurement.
{"material": "amorphous ZrO₂", "defect": "Bi in place of Zr", "method": "These results are calculated by density functional theory, in the hybrid HSE06 unless a key names another functional. The film is modelled by 6 periodic cells, with no surface, which were chosen from 12 for a low energy and a wide gap. First the learned potential PET-MAD-S 1.6 quenched them from the melt at about 70 K/ps, with springs to keep hot anions from pairing. r²SCAN then aged each by keeping whichever of over 100 local disturbances lowered it, and r²SCAN+rVV10 relaxed it to zero stress. Plain r²SCAN then relaxed its atoms once more. Each site is a random Zr atom of a cell. The film only relaxes about the defect, and isn't melted or annealed with it, so an impurity that was there during growth may be bonded otherwise. Our plane-wave PAW DFT code relaxed each charge at fixed volume and spin, first in r²SCAN (500 eV) from distorted starts and from the neighbouring charges' structures, and then in HSE06 (450 eV) from the best of those, at Γ. Spin–orbit coupling and zero-point motion are left out. Charged cells have Kumagai and Oba's correction, and vertical levels that of Gake et al., both in our own code, with the film's dielectric constants from perturbation theory in r²SCAN, at Γ in one to three of its cells.", "known_error": "In our tests, mostly on vacancies, H and main-group guests in oxides and nitrides, a site's thermodynamic level in HSE06 moved by 0.05 eV in VASP at the same structures (root mean square), by 0.2 in a cell four times as large, and by 0.2 with 60% more starts, which moved a mean of six sites by 0.1. Most hardly moved, and a few by 1 eV or more. Those starts moved HSE06's vertical levels by 0.4 eV, and formation energies in both HSE06 and r²SCAN by 0.2, apart from two sites in Si₃N₄. Where we compared them, HSE06's gaps of such cells lay from about 1.5 eV under measured ones (SiO₂ and AlN) to about 1 over (Nb₂O₅), so whether a level near an edge is in a real film's gap isn't settled.", "check_against_measurements": "In HSE06, eleven vertical levels in amorphous oxides were 0.9 eV from measured absorption, photoemission and detrapping energies (root mean square), which misses our bar of 0.6, though an absorption also has the attraction that these leave out. The error in a change was 1.2 eV, against 2.1 for predicting none. HSE06's thermodynamic levels in two silicate glasses failed against redox potentials in melts: under 80% of pairs were in order, and changes were worse than predicting none. A melt compensates each charge and these cells don't, and the errors follow the defect's charge, by about 1 eV for each unit.", "definitions": "A level is the Fermi level at which two relaxed charges are equal in energy, whatever barrier lies between them. A vertical level keeps the atoms of its first charge, and has no attraction between electron and hole. Each method's edges are its own highest filled and lowest empty levels of the same cell with nothing added. They can be tail states, and they and the film's own traps can lie on the miscoordinated atoms that a fast quench leaves. U is the level at which a charge gains an electron less that at which it loses one. It is given only at sites where every carrier is on or beside the defect, and the spin on the Bi changes in both steps with no bond between anions made or broken, so its mean needn't be the difference of the mean levels. A carrier counts as spread if under about half of it lies in a sphere of 15 atoms' volume. So small a cell can't hold a shallow, hydrogen-like state. A state with no unpaired electron is spin-restricted. Each method has its own state of each charge, which is the lowest that it found, except that one with a spread carrier has to be 0.7 eV lower to count, and one with a carrier trapped elsewhere 0.5 eV. Charges that weren't tried can be lower, as the film itself can trap further carriers. A bond is any contact within 0.45 Å of the covalent radii's sum that no third atom bridges at over 80°. Formation energies have the Fermi level at the method's own valence edge, and exchange atoms with rhombohedral Bi and ω-Zr. They leave out what the glass itself gained, where undoing the defect shows a gain. If the Bi held all the change, its formal valence would be the charge plus 4. An atom's spin or share is that in its Voronoi cell.", "charges_tried": ["+1", "0", "−1", "−2"], "site": "5 of 6", "place_angstrom": [8.42, 3.24, 0.89], "bonds_of_the_Zr_that_was_there_in_r2scan": "O at 2.05, O at 2.06, O at 2.11, O at 2.17, O at 2.30, O at 2.39, O at 2.41, O at 2.57 Å", "the_host_cells_atoms_by_number_of_bonds_in_r2scan": {"O": {"2": 2, "3": 42, "4": 27, "5": 1}, "Zr": {"5": 1, "6": 13, "7": 16, "8": 6}}, "structure_before_relaxing_made_from_the_r2scan_host": {"lattice_angstrom": [[11.204, 0.225, 0.148], [0.222, 10.818, -0.21], [0.147, -0.21, 11.094]], "positions_angstrom": {"O1": [10.89, 10.2, 6.5], "O2": [0.36, 4.47, 8.98], "O3": [2.7, 1.7, 4.26], "O4": [1.97, 10.28, 7.81], "O5": [10.08, 2.82, 10.54], "O6": [5.48, 2.83, 4.78], "O7": [5.04, 0.45, 3.21], "O8": [6.17, 8.89, 4.09], "O9": [1.92, 9.09, 10.5], "O10": [4.14, 3.15, 9.76], "O11": [0.84, 1.11, 2.37], "O12": [7.77, 1.85, 2.73], "O13": [2.63, 1.55, 0.39], "O14": [1.19, 3.8, 0.32], "O15": [4.67, 7.08, 9.78], "O16": [3.24, 2.9, 6.46], "O17": [1.28, 7.68, 4.29], "O18": [2.52, 5.21, 7.84], "O19": [7.47, 0.06, 6.06], "O20": [2.7, 5.44, 1.47], "O21": [10.28, 1.81, 4.56], "O22": [6.87, 7.38, 0.7], "O23": [0.3, 4.13, 6.04], "O24": [10.19, 2.56, 7.76], "O25": [10.8, 9.93, 1.43], "O26": [4.38, 7.54, 1.71], "O27": [7.12, 6.85, 3.22], "O28": [11.03, 7.25, 10.78], "O29": [4.79, 0.23, 5.97], "O30": [9.69, 4.94, 4.52], "O31": [9.7, 10.87, 9.05], "O32": [9.7, 5.46, 0.85], "O33": [10.07, 2.91, 2.05], "O34": [9.14, 7.84, 1.9], "O35": [2.51, 10.11, 5.38], "O36": [2.15, 5.13, 4.26], "O37": [9.0, 8.88, 10.55], "O38": [9.23, 0.97, 0.76], "O39": [6.36, 2.26, 7.9], "O40": [8.51, 8.19, 6.68], "O41": [6.8, 10.05, 9.03], "O42": [8.43, 10.26, 3.4], "O43": [9.81, 7.74, 4.38], "O44": [4.18, 0.34, 8.48], "O45": [7.2, 5.64, 5.64], "O46": [0.42, 6.78, 6.59], "O47": [3.89, 7.79, 4.62], "O48": [4.35, 9.53, 10.66], "O49": [1.83, 1.82, 8.64], "O50": [10.95, 10.18, 3.94], "O51": [1.6, 7.66, 1.62], "O52": [2.91, 10.03, 2.82], "O53": [8.48, 4.42, 7.31], "O54": [7.82, 2.66, 5.45], "O55": [4.72, 5.53, 3.45], "O56": [4.66, 5.13, 5.95], "O57": [5.74, 7.42, 6.9], "O58": [7.32, 7.23, 9.29], "O59": [0.99, 1.46, 6.32], "O60": [2.79, 7.69, 7.61], "O61": [0.53, 0.34, 10.2], "O62": [7.14, 1.96, 10.75], "O63": [0.31, 8.46, 8.47], "O64": [6.81, 9.99, 0.74], "O65": [9.6, 6.25, 8.82], "O66": [7.54, 4.67, 2.09], "O67": [2.15, 6.25, 10.26], "O68": [5.98, 4.94, 8.21], "O69": [3.77, 3.03, 2.38], "O70": [11.19, 6.23, 2.79], "O71": [7.97, 4.44, 10.28], "O72": [5.27, 4.54, 0.44], "Zr73": [6.42, 3.89, 6.37], "Zr74": [3.07, 7.94, 0.08], "Zr75": [6.74, 1.24, 4.27], "Zr76": [5.82, 5.89, 1.76], "Zr77": [6.13, 8.51, 10.31], "Zr78": [9.62, 4.12, 9.04], "Zr79": [3.2, 1.03, 2.34], "Zr80": [0.26, 2.06, 0.53], "Zr81": [7.96, 0.06, 10.62], "Zr82": [11.11, 0.8, 8.26], "Zr83": [11.08, 8.49, 2.81], "Zr84": [0.84, 6.49, 8.65], "Zr85": [8.92, 6.85, 10.73], "Zr86": [10.99, 9.47, 10.43], "Zr87": [6.07, 3.49, 9.68], "Zr88": [9.68, 0.8, 2.75], "Zr89": [4.27, 6.28, 7.85], "Zr90": [3.67, 3.69, 4.51], "Zr91": [6.09, 0.3, 7.6], "Zr92": [0.67, 5.75, 0.69], "Zr93": [7.34, 8.83, 2.36], "Zr94": [0.93, 0.61, 4.47], "Zr95": [1.55, 3.49, 7.53], "Zr96": [9.26, 9.5, 5.44], "Zr97": [7.84, 6.55, 7.5], "Zr98": [3.29, 3.73, 0.51], "Zr99": [2.96, 0.88, 6.88], "Zr100": [2.69, -0.08, 9.9], "Zr101": [9.7, 3.31, 5.79], "Zr102": [1.42, 8.63, 6.53], "Zr103": [9.01, 5.92, 2.86], "Zr104": [5.75, 6.85, 4.9], "Zr105": [2.85, 6.77, 3.14], "Zr106": [4.32, 9.78, 4.24], "Zr107": [0.25, 5.83, 4.84], "Bi108": [8.42, 3.24, 0.89]}}, "gap_in_hse06_ev": 5.26, "gap_in_r2scan_ev": 4.09, "levels": [{"charges": "+1/0", "above_valence_edge_in_hse06_ev": 1.96, "below_conduction_edge_in_hse06_ev": 3.3, "above_valence_edge_in_r2scan_ev": 1.11}, {"charges": "0/−1", "above_valence_edge_in_hse06_ev": 1.41, "below_conduction_edge_in_hse06_ev": 3.85, "above_valence_edge_in_r2scan_ev": 0.72}, {"charges": "−1/−2", "above_valence_edge_in_hse06_ev": 5.02, "below_conduction_edge_in_hse06_ev": 0.24, "above_valence_edge_in_r2scan_ev": 4.13}, {"charges": "+1/−1", "above_valence_edge_in_hse06_ev": 1.69, "below_conduction_edge_in_hse06_ev": 3.57, "above_valence_edge_in_r2scan_ev": 0.92}], "vertical_levels": [{"from_charge": "+1", "to_charge": "0", "above_valence_edge_in_hse06_ev": 3.35, "below_conduction_edge_in_hse06_ev": 1.91}, {"from_charge": "0", "to_charge": "+1", "above_valence_edge_in_hse06_ev": 0.75, "below_conduction_edge_in_hse06_ev": 4.51}, {"from_charge": "0", "to_charge": "−1", "above_valence_edge_in_hse06_ev": 2.6, "below_conduction_edge_in_hse06_ev": 2.66}, {"from_charge": "−1", "to_charge": "0", "above_valence_edge_in_hse06_ev": 0.33, "below_conduction_edge_in_hse06_ev": 4.92}, {"from_charge": "−2", "to_charge": "−1", "above_valence_edge_in_hse06_ev": 4.01, "below_conduction_edge_in_hse06_ev": 1.25}], "u_by_charge_in_hse06_ev": {"0": -0.55, "−1": 3.6}, "states_in_hse06": [{"charge": "+1", "unpaired_electrons": 0, "lowest_of_the_charges_tried_at_fermi_levels": "below 1.69 eV", "formation_energy_in_r2scan_ev": 7.49, "correction_included_in_hse06_ev": 0.12, "bonds_of_the_added_Bi": "O at 2.03, O at 2.03, O at 2.09, O at 2.11, O at 2.17, O at 2.35 Å", "other_minima": [{"uncorrected_energy_over_this_in_hse06_ev": 0.17, "unpaired_electrons": 0}], "unpaired_electrons_tried_in_either_method": [0], "starts": {"HSE06": 2, "r²SCAN": 13}, "largest_force_ev_per_angstrom": 0.041, "relaxed_positions_of_atoms_that_moved_over_0.15_angstrom": {"O3": [2.66, 1.79, 4.12], "O10": [4.18, 3.0, 9.83], "O11": [0.64, 1.11, 2.32], "O38": [9.42, 0.87, 0.71], "O62": [7.21, 2.04, 10.86], "O72": [5.22, 4.65, 0.35], "Zr79": [3.36, 1.04, 2.33], "Bi108": [8.44, 3.46, 0.82]}}, {"charge": "0", "unpaired_electrons": 1, "carriers": "on or beside the defect", "formation_energy_in_r2scan_ev": 8.6, "bonds_of_the_added_Bi": "O at 2.12, O at 2.14, O at 2.22, O at 2.34, O at 2.39, O at 2.50 Å", "atoms_with_most_spin": [{"atom": "Bi108", "spin": 0.2}, {"atom": "O66", "spin": 0.19, "from_the_added_atom_angstrom": 2.1, "bonds": "Zr at 2.09, Zr at 2.13, Bi at 2.14 Å"}, {"atom": "O62", "spin": 0.18, "from_the_added_atom_angstrom": 2.3, "bonds": "Zr at 2.08, Zr at 2.14, Bi at 2.34 Å"}, {"atom": "O33", "spin": 0.17, "from_the_added_atom_angstrom": 2.1, "bonds": "Zr at 2.07, Bi at 2.12, Zr at 2.23 Å"}], "unpaired_electrons_tried_in_either_method": [1], "starts": {"HSE06": 2, "r²SCAN": 13}, "largest_force_ev_per_angstrom": 0.026, "relaxed_positions_of_atoms_that_moved_over_0.15_angstrom": {"O12": [7.78, 1.71, 2.82], "O38": [9.27, 0.82, 0.76], "O60": [2.99, 7.79, 7.43], "O62": [7.07, 1.88, 10.57], "O66": [7.49, 4.74, 2.24], "Zr84": [0.68, 6.44, 8.67]}}, {"charge": "−1", "unpaired_electrons": 0, "carriers": "on or beside the defect", "lowest_of_the_charges_tried_at_fermi_levels": "above 1.69 eV and below 5.02 eV", "formation_energy_in_r2scan_ev": 9.32, "correction_included_in_hse06_ev": 0.01, "bonds_of_the_added_Bi": "O at 2.12, O at 2.17, O at 2.37, O at 2.40, O at 2.49 Å", "other_minima": [{"uncorrected_energy_over_this_in_hse06_ev": 0.07, "unpaired_electrons": 0}], "unpaired_electrons_tried_in_either_method": [0, 2], "starts": {"HSE06": 2, "r²SCAN": 32}, "largest_force_ev_per_angstrom": 0.031, "relaxed_positions_of_atoms_that_moved_over_0.15_angstrom": {"O10": [4.08, 3.45, 9.68], "O12": [7.74, 1.68, 2.93], "O18": [2.42, 5.31, 7.79], "O19": [7.48, 0.05, 6.23], "O20": [2.77, 5.48, 1.34], "O31": [9.81, 10.77, 9.08], "O33": [9.99, 2.77, 2.06], "O38": [9.02, 0.75, 0.83], "O39": [6.1, 2.44, 7.64], "O41": [6.78, 9.8, 8.96], "O42": [8.45, 10.17, 3.52], "O60": [3.04, 7.81, 7.37], "O62": [6.88, 1.54, 9.83], "O66": [7.53, 4.73, 2.29], "O71": [7.88, 4.39, 10.09], "O72": [5.4, 4.34, 0.49], "Zr75": [6.68, 1.16, 4.47], "Zr81": [7.95, -0.08, 10.49], "Zr84": [0.64, 6.4, 8.65], "Zr87": [6.06, 3.49, 9.51], "Zr91": [6.1, 0.43, 7.81], "Bi108": [8.15, 3.07, 1.05]}}, {"charge": "−2", "unpaired_electrons": 1, "carriers": "on or beside the defect", "lowest_of_the_charges_tried_at_fermi_levels": "above 5.02 eV", "formation_energy_in_r2scan_ev": 13.46, "correction_included_in_hse06_ev": 0.12, "bonds_of_the_added_Bi": "O at 2.20, O at 2.25, O at 2.39, O at 2.44, O at 2.59 Å", "atoms_with_most_spin": [{"atom": "Bi108", "spin": 0.31}, {"atom": "Zr81", "spin": 0.24, "from_the_added_atom_angstrom": 3.2, "bonds": "O at 2.05, O at 2.07, O at 2.08, O at 2.17, O at 2.18, O at 2.21 Å"}], "unpaired_electrons_tried_in_either_method": [1], "starts": {"HSE06": 2, "r²SCAN": 19}, "largest_force_ev_per_angstrom": 0.035, "relaxed_positions_of_atoms_that_moved_over_0.15_angstrom": {"O10": [4.06, 3.46, 9.66], "O12": [7.77, 1.59, 2.9], "O13": [2.81, 1.55, 0.35], "O18": [2.42, 5.33, 7.79], "O19": [7.49, 0.06, 6.22], "O25": [10.91, 9.84, 1.51], "O33": [10.0, 2.71, 2.08], "O38": [9.33, 0.67, 0.74], "O39": [5.97, 2.47, 7.54], "O41": [6.79, 9.83, 9.01], "O42": [8.48, 10.12, 3.53], "O60": [3.04, 7.83, 7.38], "O62": [6.91, 1.52, 9.55], "O66": [7.44, 4.71, 2.32], "O68": [6.02, 5.01, 8.07], "O71": [7.84, 4.32, 10.05], "O72": [5.38, 4.34, 0.46], "Zr73": [6.43, 3.95, 6.22], "Zr75": [6.69, 1.15, 4.46], "Zr84": [0.62, 6.43, 8.66], "Zr87": [6.03, 3.48, 9.45], "Zr91": [6.13, 0.45, 7.83], "Bi108": [8.1, 3.01, 1.01]}}]}